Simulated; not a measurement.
{"formula": "AgGa3Cr8Se16", "space_group": "P-4m2", "property": "band gap", "method": {"name": "HSE06, without phonons or spin–orbit coupling", "program": "dft", "known_error": "In our tests HSE06 left no gap in two magnets that are measured to have one of about 1 eV or more."}, "notes": ["The calculation keeps the crystal's symmetry, so it could miss a gap that needs orbitals or charges to order, or atoms to pair.", "The remaining notes are on the crystal's structure and ground state.", "Without a U, r²SCAN can turn an insulating sulfide or selenide with moments into a metal, as r²SCAN did GaV₄S₈ in our tests, though most such metals had no gap in HSE06 either.", "r²SCAN can give a metal moments that are too large, or that the real one lacks, and can choose the wrong order."], "structure": {"cell": {"a": 7.536, "c": 10.635}, "sites": [["Ag", "1a", 0, 0, 0], ["Ga", "1c", 0.5, 0.5, 0.5], ["Ga", "2g", 0, 0.5, 0.2473], ["Cr", "4j", 0.2525, 0, 0.3762], ["Cr", "4k", 0.2453, 0.5, 0.8707], ["Se", "4j", 0.2303, 0, 0.6179], ["Se", "4j", 0.2776, 0, 0.1419], ["Se", "4k", 0.2331, 0.5, 0.6308], ["Se", "4k", 0.268, 0.5, 0.1137]], "relaxed_in": "r²SCAN", "starting_structure": "a guess, made by putting other elements into another crystal's structure, and relaxing or resizing it with learned potentials"}, "values": {"band_gap_eV": 0.0}, "ground_state": {"method": "r²SCAN", "program": "dft", "energy_above_hull_meV_per_atom": 12, "band_gap_eV": 0.0, "magnetic_order": "ferromagnetic"}, "notes_on_the_results": {"notes": ["Neither spin has a gap at the Fermi level in HSE06."]}, "run_times": {"this_property": ["HSE06 single point with band energies, 2 runs (28 atoms, 18 k-points, bands at 8 k-points, spin-polarised): 3.2 to 3.3 min each on 32 vCPUs (AMD EPYC).", "PBEsol+U single point, 6 runs (28 atoms, 4 k-points, spin-polarised): 12 to 22 s each on 4 vCPUs (AMD EPYC), summing to 1.8 min.", "PBEsol+U search for the lowest filling of the orbitals (28 atoms, 4 k-points, spin-polarised, light settings): 6.2 min on 4 vCPUs (AMD EPYC).", "Together these used 4.0 vCPU-hours."]}}